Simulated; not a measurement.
{"formula": "YN", "space_group": "Fm-3m", "property": "an insulator's gap by GW with its levels iterated, and r²SCAN's screening held", "method": {"name": "evGW₀, starting from the crystal as relaxed in r²SCAN", "program": "VASP 6.6.1; our DFT code", "as_run": ["evGW₀, by VASP on top of our DFT code's G₀W₀, on the structure that r²SCAN relaxed in our DFT code, without spin–orbit coupling or phonons. The levels in G are iterated, while the orbitals and the screening stay r²SCAN's."], "by_quantity": ["band gap, least direct gap: evGW₀"], "in_general": "The quasiparticle levels are put back into the Green's function until they reproduce themselves, while the orbitals and the screening stay r²SCAN's. That suits s and p semiconductors, and fails where r²SCAN's bands are poor. Spin–orbit coupling and phonons are left out. On nine simple solids it missed measured gaps, with phonons' effect removed, by 0.1 eV on average and 0.4 at worst. Our DFT code calculates the first step and VASP the further cycles. Our own scripts extrapolate the first step in plane waves and k-points, add the cycles' change, and interpolate onto denser bands."}, "notes": ["evGW₀, by VASP on top of our DFT code's G₀W₀, on the structure that r²SCAN relaxed in our DFT code, without spin–orbit coupling or phonons. The levels in G are iterated, while the orbitals and the screening stay r²SCAN's.", "Convergence: the first step is our DFT code's, extrapolated in its k-mesh and basis. What the cycles add to it is VASP's, on 64 k-points with the screening cut off at 100 eV. The numerical error is about ±0.09 eV, its largest part from the first step's extrapolations."], "structure": {"cell": {"a": 4.896}, "sites": [["Y", "4a", 0, 0, 0], ["N", "4b", 0.5, 0.5, 0.5]], "relaxed_in": "r²SCAN", "starting_structure": "a measured one from the Crystallography Open Database"}, "values": {"band_gap_by_evGW₀_in_eV": 1.11, "least_direct_gap_by_evGW₀_in_eV": 1.59}, "notes_on_the_results": {"notes": ["Band gap by evGW₀: 1.11 eV, indirect, from Γ to X. The least direct gap is 1.59 eV, at X.", "Between the two edge states r²SCAN gives a gap of 0.58 eV, one step of GW from it gives 1.12 and evGW₀ gives 1.11.", "One step keeps only the share Z of the correction, 0.74 at the top and 0.79 at the bottom, and iterating the levels restores part of the rest."], "on_the_method": {"caveats": ["The numerical error is about ±0.09 eV, its largest part from the first step's extrapolations."], "uncertainty_of_the_calculation": {"band gap": "0.09 eV"}}}, "run_times": {"this_calculation": ["Our DFT code, G₀W₀@r²SCAN quasiparticle energies with their ground state, 6 runs (2 atoms): from 2 s (16 k-points, 75 bands, 100 eV screening cutoff) to 55 s (8×8×8 k-mesh, 75 bands, 100 eV screening cutoff) on 4 vCPUs (AMD EPYC), summing to 2.0 min.", "Our DFT code, r²SCAN single point with band energies (2 atoms, 9×9×9 k-mesh, bands at 13 k-points): 1 s on 4 vCPUs (AMD EPYC)."]}}